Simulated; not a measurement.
{"formula": "AgAu5In", "space_group": "C2/c", "property": "relaxed structure and formation energy", "method": {"name": "r²SCAN", "program": "dft", "known_error": "On alloys and other crystals with few anions or none in our tests, it missed measured formation enthalpies by 0.05 eV per atom and volumes by 1.5% on average. Its competing phases and elements may have used any of our builds. Put on one zero, their energies agreed within 0.13 meV per atom in nine of ten, but about one magnetic run in fifty ended in another state."}, "notes": ["A learned potential took the relaxation's first steps, and DFT finished it. No distortion of lower symmetry was looked for, except any that an order of spins or orbitals brings, so the crystal may be unstable against one.", "The values with spin–orbit coupling rest on a further run, with no atom moved. All the others leave it out.", "The hull is built from a list of measured and predicted phases of these elements, in the same method. Most of those were relaxed by a learned potential and then loosely by DFT, which in a few left the potential's cell as it was.", "In our tests the cohesive energies of 22 transition metals missed by 0.4 eV per atom on average, and a compound carries its elements' errors in proportion.", "The states at the Fermi level are averaged over about 0.1 eV.", "A label such as Au1 counts that element's sites, in the structure's order.", "The formation energy is relative to fcc Ag, fcc Au and tetragonal In.", "Our list of phases has no other structure of this formula, so none was compared."], "values": {"formation_energy_eV_per_atom": -0.054, "energy_above_hull_meV_per_atom": 60, "cohesive_energy_eV_per_atom": 3.25, "band_gap_eV": 0.0, "states_at_fermi_level_per_eV_per_atom": 0.31, "unenhanced_sommerfeld_coefficient_mJ_per_K2_per_mol_of_atoms": 0.74, "density_g_per_cm3": 14.86, "volume_Å3_per_atom": 19.28, "magnetic_order": "none", "formation_energy_with_spin_orbit_eV_per_atom": -0.053, "band_gap_with_spin_orbit_eV": 0.0, "states_at_fermi_level_with_spin_orbit_per_eV_per_atom": 0.32, "dimensions_of_bonding": 3, "is_polar": false, "nearest_neighbours_Å": {"Ag–Au": 2.72, "Au–In": 2.76, "Au–Au": 2.79}, "neighbours": {"Ag": "10 Au at 2.72 to 3.24 Å and 2 In at 3.40 Å", "Au1": "2 Ag at 2.72 Å, 3 In at 2.83 Å and 6 Au (2 at 2.91, 2 at 2.92 and 2 at 3.11 Å)", "Au2": "1 In at 2.76 Å, 8 Au at 2.79 to 3.32 Å and 2 Ag at 2.84 and 3.06 Å", "Au3": "8 Au (7 at 2.84 to 2.93 and 1 at 3.32 Å), 2 In at 2.89 and 3.31 Å and 2 Ag at 3.03 and 3.24 Å", "In": "9 Au (7 at 2.76 to 2.89 and 2 at 3.31 Å) and 2 Ag at 3.40 Å"}, "lowest_mixture_of_other_formulas": [{"formula": "AgAu3", "space_group": "Pm-3m", "share_of_atoms": 0.571, "formation_energy_eV_per_atom": -0.06, "structure_is_from": "the Materials Project"}, {"formula": "Au10In3", "space_group": "P6_3/m", "share_of_atoms": 0.265, "formation_energy_eV_per_atom": -0.131, "structure_is_from": "the Materials Project"}, {"formula": "AuIn", "space_group": "Cmcm", "share_of_atoms": 0.163, "formation_energy_eV_per_atom": -0.28, "structure_is_from": "our own calculations"}], "energy_above_that_mixture_meV_per_atom": 60}, "structure": {"cell": {"a": 9.635, "b": 10.844, "c": 5.608, "beta": 112.9}, "sites": [["Ag", "4c", 0.25, 0.25, 0], ["Au", "4e", 0, 0.6116, 0.25], ["Au", "8f", 0.0163, 0.1321, 0.5136], ["Au", "8f", 0.2492, 0.0209, 0.3691], ["In", "4e", 0, 0.3507, 0.25]], "relaxed_in": "r²SCAN", "before_relaxation": {"source": "a calculated one from the Alexandria database", "space_group": "C2/c", "cell": {"a": 9.718, "b": 10.94, "c": 5.687, "beta": 113.01}, "sites": [["Ag", "4c", 0.25, 0.25, 0], ["Au", "4e", 0, 0.6103, 0.25], ["Au", "8f", 0.017, 0.132, 0.5149], ["Au", "8f", 0.2487, 0.0227, 0.3682], ["In", "4e", 0, 0.3498, 0.25]]}}, "notes_on_the_results": {"notes": ["No lower state came from starting with parallel spins."]}, "run_times": {"relaxation_and_ground_state": ["The learned potential PET-MAD, first guess at the structure, which DFT may not use (14 atoms): 13 s on 4 vCPUs (AMD EPYC).", "r²SCAN single point, 2 runs (14 atoms): 23 s (120 k-points, light settings) and 35 s (36 k-points, spin-polarised) on 4 vCPUs (Intel Xeon).", "r²SCAN single point, 3 runs (14 atoms): from 8 s (120 k-points, spin-polarised, light settings) to 31 s (350 k-points) on 16 vCPUs, summing to 55 s.", "r²SCAN relaxation, 2 runs (14 atoms): 25 s (350 k-points, 5 steps) and 51 s (168 k-points, 7 steps) on 16 vCPUs.", "r²SCAN single point with band energies (14 atoms, 175 k-points, bands at 239 k-points): 36 s on 16 vCPUs (Intel Xeon).", "r²SCAN single point with density of states (14 atoms, 75 k-points, 600-point k-mesh for the density of states): 29 s on 16 vCPUs (Intel Xeon).", "r²SCAN+SOC single point with density of states (14 atoms, 75 k-points, 600-point k-mesh for the density of states): 1.7 min on 16 vCPUs (Intel Xeon).", "Together these used 84 vCPU-minutes."]}}